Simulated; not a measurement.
{"formula": "LaMgPd5P2", "space_group": "P4/mmm", "property": "optical response and colour of a metal", "method": {"name": "r²SCAN", "program": "dft", "known_error": "In our tests on 21 metals, its reflectance near 633 nm missed the measured one by 4 percentage points in the median, but by 19 to 28 in copper, TiN and AuAl₂, and in an earlier test by 38 in VN."}, "notes": ["The spectrum is that of independent particles, without local fields or spin–orbit coupling. The free electrons' damping isn't calculated, but taken as 0.1 eV. The transitions between bands are smeared by 0.1 eV, and their lifetimes, which would smooth peaks and dips, are left out.", "A reflectance is a flat surface's at normal incidence, and the colour is that of its mirror reflection in daylight. They and ε are means over polarisations. The film is free-standing and has that mean ε, and the sunlight is AM1.5G. The sphere is far smaller than the wavelength, and a value for a range is a mean over photon energy.", "r²SCAN misplaces the f levels of La, so the transitions from or to them are unreliable.", "The lowest plasmon is taken as the first energy at which ε₁ rises through zero with an ε₂ under 2, or under 5 if that zero is sharp. The strongest peak of energy loss can lie far higher. Over 8 eV ε₁ often grazes zero, so the plasmon can be many eV wide, and another zero could have counted. Its energy hasn't been tested against measurement."], "structure": {"cell": {"a": 4.177, "c": 8.486}, "sites": [["La", "1a", 0, 0, 0], ["Mg", "1b", 0, 0, 0.5], ["Pd", "1d", 0.5, 0.5, 0.5], ["Pd", "4i", 0, 0.5, 0.2795], ["P", "2h", 0.5, 0.5, 0.1354]], "relaxed_in": "r²SCAN", "starting_structure": "a calculated one from the Alexandria database"}, "values": {"unscreened_plasma_energy_of_free_electrons_eV": 3.49, "least_unscreened_plasma_energy_over_polarisations_eV": 2.93, "polarisation_of_plasmon_and_onset": "across c", "lowest_plasmon_eV": 13.18, "interband_onset_eV": null, "reflectance_percent": {"450 nm": 51, "550 nm": 57, "633 nm": 61, "650 nm": 63}, "permittivity_at_633_nm": {"ε1": -8.5, "ε2": 19}, "interband_ε2": {"0.5 eV": 35, "0.75 eV": 28, "1 eV": 35, "1.25 eV": 39, "1.5 eV": 39, "2 eV": 18, "3 eV": 10, "5 eV": 6.2}, "plasmonic_quality_−ε1/ε2_at_633_nm": 0.44, "colour_CIELAB": {"L*": 80, "a*": 1, "b*": 5, "C*": 5}, "sunlight_absorbed_by_an_opaque_piece_percent": 41, "daylight_through_a_10_nm_film_percent": 26, "width_of_hyperbolic_range_eV": 0.0, "absorption_of_a_small_sphere_in_water_um2_per_um3": {"400 to 700 nm": 19, "700 to 1350 nm": 3.8}, "mean_interband_ε2_from_800_to_2500_nm": 35}, "ground_state": {"method": "r²SCAN", "program": "dft", "energy_above_hull_meV_per_atom": 3, "magnetic_order": "none"}, "notes_on_the_results": {"notes": ["The free electrons' plasma energy is 3.49 eV (3.7 across c and 2.9 along c). The plasmon is given for light polarised across c, where the crystal conducts best. That polarisation's ε₁ first rises through zero at 0.73 eV, but with an ε₂ of 26 that is too damped to count as a plasmon. The lowest zero that is sharp, or has little loss, is the plasmon at 13.18 eV.", "Up to 8 eV, the mean ε₂ of the transitions between bands has a local peak of 40 at 1.4 eV. For light polarised across c, the ε₂ of the transitions between bands is already over 1 at 0.3 eV, the lowest energy that is looked at, so no onset is given. A clear window, in which it stays under 1 just above the plasmon, is looked for only where the plasmon lies under 5 eV.", "At 633 nm, by axis, ε is −4.6 + 16i across c and −16 + 25i along c. Depending on the polarisation, it reflects 57% across c and 71% along c, a contrast of 14 points.", "The absorption of a small sphere of it in water has no strong, clear peak between 0.5 and 5 eV, but rises to 56 μm² per μm³ by 5 eV. The sphere's plasmon needs ε₁ near −3.5 and a small ε₂.", "From 6.96 eV to 8 eV, the highest that is looked at, ε₁ is negative for one polarisation and positive for another, and that is the widest of several such stretches. But to count as hyperbolic it has to be larger in size than ε₂ in both, and no such range is 0.05 eV wide. Within that stretch it comes nearest at 7.48 eV, where ε is 1.2 + 4.6i across c and −1.0 + 5.5i along c."]}, "run_times": {"this_property": ["r²SCAN single point with independent-particle optics (9 atoms, 384 k-points, 82 empty bands): 48 min on 4 vCPUs (AMD EPYC)."]}}